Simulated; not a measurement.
{"formula": "C19H10O3", "space_group": "P-1", "property": "orbital make-up of the electronic states", "method": {"name": "r²SCAN+rVV10, with Löwdin's projections of the states", "program": "our DFT code", "known_error": "In our tests on 61 crystals, our DFT code and VASP agreed within 0.05 eV on a centre and 1 point on a share nine times in ten, but another choice of orbitals often changes a share by 10 to 60% of itself, and typically moves a centre by 0.1 eV, or by 0.3 for an early metal's d and 0.7 for a metal's p."}, "notes": ["Our DFT code projects the states on free atoms' orbitals, made orthogonal by Löwdin's method, and our own script averages over energy, so counts and shares are approximate.", "A shell's centre is the mean energy of the middle 80% of its filled states, over all its element's atoms, and its marks are the means around their 10% and 90% points. Its count includes its share of the bonds, so a formally empty shell has one too.", "Energies are from the valence-band top, and states are counted down to −12 eV. A shell may have gaps between its marks, so its centre is a mean and needn't be a level. Weight in a distant band can pull a mark far out, and the centre too.", "The shares of the highest filled and the lowest empty state are means over any states that are degenerate with them. Those within 0.3 eV can differ, since a flatter band nearby can outweigh that state.", "The rest of the states lies in shells that aren't named, such as most elements' outer s, or in no orbital, as between the atoms."], "caution": "Some of these results are doubtful; see the notes after them.", "values": {"filled_shells": {"C 2p": {"electrons_per_atom": 2.6, "centre_eV": -5.35, "lower_mark_eV": -9.7, "upper_mark_eV": -1.4}, "H 1s": {"electrons_per_atom": 0.7, "centre_eV": -6.43, "lower_mark_eV": -10.1, "upper_mark_eV": -3.8}, "O 2p": {"electrons_per_atom": 4.2, "centre_eV": -5.01, "lower_mark_eV": -8.7, "upper_mark_eV": -1.1}}, "shares_within_0.3_eV_of_the_valence_band_top_percent": {"C 2p": 90, "O 2p": 9, "the rest": 1}, "shares_within_0.3_eV_of_the_conduction_band_bottom_percent": {"C 2p": 77, "O 2p": 19, "the rest": 4}, "shares_of_the_highest_filled_state_percent": {"C 2p": 91, "O 2p": 8, "the rest": 1}, "shares_of_the_lowest_empty_state_percent": {"C 2p": 76, "O 2p": 20, "the rest": 3}}, "structure": {"cell": {"a": 6.684, "b": 8.496, "c": 11.21, "alpha": 106.51, "beta": 91.68, "gamma": 100.21}, "sites": [["C", "2i", 0.1039, 0.4626, 0.3333], ["C", "2i", 0.1248, 0.5067, 0.2266], ["C", "2i", 0.1753, 0.6855, 0.2639], ["C", "2i", 0.1842, 0.7352, 0.3932], ["C", "2i", 0.1964, 0.7689, 0.0683], ["C", "2i", 0.2088, 0.8084, 0.1994], ["C", "2i", 0.2289, 0.8928, 0.0102], ["C", "2i", 0.2287, 0.9031, 0.4693], ["C", "2i", 0.2415, 0.9536, 0.6055], ["C", "2i", 0.2549, 0.9798, 0.2718], ["C", "2i", 0.2622, 0.0221, 0.4047], ["C", "2i", 0.2793, 0.0616, 0.0824], ["C", "2i", 0.2847, 0.1347, 0.6637], ["C", "2i", 0.293, 0.1043, 0.2104], ["C", "2i", 0.2973, 0.2014, 0.7935], ["C", "2i", 0.3125, 0.245, 0.5911], ["C", "2i", 0.3357, 0.3721, 0.8484], ["C", "2i", 0.3497, 0.4178, 0.645], ["C", "2i", 0.3608, 0.48, 0.7737], ["H", "2i", 0.0544, 0.345, 0.3522], ["H", "2i", 0.1036, 0.421, 0.1334], ["H", "2i", 0.1607, 0.6382, 0.0135], ["H", "2i", 0.2173, 0.8609, 0.9089], ["H", "2i", 0.2749, 0.1132, 0.8473], ["H", "2i", 0.309, 0.1594, 0.0372], ["H", "2i", 0.3334, 0.2342, 0.2655], ["H", "2i", 0.3448, 0.4228, 0.9493], ["H", "2i", 0.3646, 0.5003, 0.5863], ["H", "2i", 0.3868, 0.6144, 0.8162], ["O", "2i", 0.1409, 0.6002, 0.4362], ["O", "2i", 0.2185, 0.8533, 0.667], ["O", "2i", 0.3034, 0.1888, 0.4643]], "relaxed_in": "r²SCAN+rVV10", "starting_structure": "a measured one from the Crystallography Open Database"}, "ground_state": {"method": "r²SCAN+rVV10", "program": "our DFT code", "energy_above_hull_meV_per_atom": 233, "magnetic_order": "none"}, "notes_on_the_results": {"notes": ["What a shell has below the lowest energy that is counted, as in the 2s bands of N, O and F, is left out, so its count can be short. That limit may run through a band here, so the marks and centres of H 1s may depend on it.", "The remaining notes are on the crystal's structure and ground state.", "Its volume ends 6% smaller than in the measured structure from which it began. The calculation leaves out thermal and zero-point expansion.", "In our tests on crystals of molecules, so narrow a gap in r²SCAN+rVV10 was typically 25 to 40% narrower than HSE06's, which may itself be too narrow."]}, "run_times": {"this_property": ["Our DFT code, r²SCAN+rVV10 single point with density of states (64 atoms, 48 k-points, 378-point k-mesh for the density of states): 4.3 min on 16 vCPUs (Intel Xeon)."]}}